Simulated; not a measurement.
{"title": "AsH₃(g) → AsH₂* + H*, at the two atoms of one dimer (bare Si and bare Si) on Si₀.₅Ge₀.₅(001)-2×1", "sort": "dissociative adsorption", "process": "epitaxy on Si₀.₅Ge₀.₅ from the vapour, or its doping, pretreatment or contamination", "equation": "AsH₃(g) → AsH₂* + H*", "surface": "Si₀.₅Ge₀.₅(001)-2×1: rows of dimers, eight to a cell. It is clean. The site is the two atoms of one dimer (Si and Si), which are bare. In the equation, * marks a group on the surface.", "molecules": ["arsine"], "series": [{"series": "dissociative adsorption, as the crystal changes (reaction: AsH₃(g) → AsH₂* + H*; face: (001)-2×1; cover of the other sites: none; site: the two atoms of one dimer)", "what_changes": "the crystal", "here": "Si₀.₅Ge₀.₅, at the two atoms of one dimer (bare Si and bare Si)"}, {"series": "dissociative adsorption, as the strain changes (reaction: AsH₃(g) → AsH₂* + H*; crystal: Si₀.₅Ge₀.₅; face: (001)-2×1; cover of the other sites: none; at the two atoms of one dimer (bare Si and bare Si))", "what_changes": "the strain", "here": "none"}, {"series": "dissociative adsorption, as the reaction changes (crystal: Si₀.₅Ge₀.₅; face: (001)-2×1; cover of the other sites: none; at the two atoms of one dimer (bare Si and bare Si))", "what_changes": "the reaction", "here": "AsH₃(g) → AsH₂* + H*"}], "method": {"slab": "The slab has 7 atomic layers, and was built at the weighted mean of the r²SCAN+rVV10 lattice constants of Si and Ge. Its atoms are in one fixed random arrangement, apart from the site's, and other arrangements would give other values. Its lowest two layers are held, as is the underside's ending of H. The top's reconstruction and cover were chosen, and weren't tested against others. For this record DFT relaxed all but the 64 held atoms of the slab's 144 (Ge₅₅Si₅₇H₃₂), in a periodic cell of 15.69 by 15.69 Å at 90° (2.46 nm²) that is 25 Å high.", "dft": "Plane-wave PAW DFT in our DFT code, with a cutoff of 510 eV (around which the plane waves fade out), the single k-point (0.25, 0.25), Gaussian smearing of 0.02 eV and a dipole correction. Each gas is one molecule in a box, at the same cutoff. Structures were converged on r²SCAN+rVV10's own forces, to 0.03 eV/Å unless a doubt says otherwise, by our optimiser, in which a learned potential only chooses the next point. Each energy is then a single point with a search for lower electronic states, magnetic ones included. The values in HSE06-D3(BJ), rev-vdW-DF2 and RPBE are such single points on r²SCAN+rVV10's structures, and not those methods' own minima or saddles. RPBE has no dispersion term, so can put a state that dispersion binds, as it does a large adsorbed molecule, far too high.", "search": "Paths were searched with the potential PET-MAD (PET-MAD-S 1.6, learned from r²SCAN without spin), with D3(BJ) added. From 2 choices of reacting atoms it relaxed 213 poses with the bonds half made, tried to climb from 25 of them to saddles, and drove the bonds from 20 other starts, and found 34 paths, repeats included. Some of those tries were on this slab with its other bare atoms of group IV capped by H, since the potential can let them catch the fragments. A saddle from there was only a first guess on the bare slab. 3 of the lowest paths were then tried in DFT. The record gives one that runs downhill from the gas if there is one, and otherwise the lowest, preferring those without side reactions. Each saddle has a negative curvature in DFT, and was followed down on both sides. A lower path, or another reaction altogether, may exist. Any barrier between the gas and the path's start wasn't searched for in DFT.", "zero_point_terms": "They are harmonic, from the vibrations of 10 atoms at and around the reacting bonds, with all the others held. Each is for r²SCAN+rVV10's own states, and needn't suit a method whose value is between others. ", "warnings": "The optimiser's points go through the program's interface for dynamics, which can warn of a trajectory's energy whenever the search jumps to an unrelated structure. A real change of electronic state at a given structure shows against its single point, and is then listed as a doubt."}, "known_errors": ["This sort of step missed our check against measurements. Against 3 measured activation energies of hydrides' and HCl's sticking on Si(001) and Ge(001), with zero-point terms added and the lowest of our mechanisms for each, r²SCAN+rVV10 was off by 0.33 eV on average (98% of their mean size), and too low in each. On the same structures the error was 0.26 eV (77%) in HSE06-D3(BJ), 0.21 eV (62%) in rev-vdW-DF2, 0.19 eV (57%) in RPBE. An apparent activation energy of sticking is only a rough measure of the saddle's energy from the gas.", "In 94 random steps of this kind, a second search with two to four times the tries found a path more than 0.1 eV lower, or one with no barrier, in 6, where barriers averaged 1.0 eV. Six slower ones hadn't ended, and neither search can find a mechanism that wasn't among its routes.", "On our structures, mostly of non-metals, VASP's single points repeated 133 of r²SCAN+rVV10's barriers to 0.008 eV on average (1% of their mean size), and 159 reaction energies to 0.012 eV (1%). A finer k-mesh moved such values by under 0.01 eV on average (under 1%), and by 0.17 eV at most.", "Energies are electronic ones, extrapolated to no smearing, with no zero-point, thermal or entropy terms and no spin–orbit coupling. They hold for this slab and coverage, and the slab's size wasn't varied for this case."], "reacting_bonds": {"site_and_mechanism": "AsH₂ goes to a surface Si atom and H to the other", "bonds_to_form": ["As145–Si12", "H146–Si11"], "bonds_to_break": ["As145–H146"]}, "outcome": "One saddle was found on the path.", "values": [{"quantity": "barrier", "definition": "The energy of the saddle less that of the adsorbed complex. The path itself starts 0.16 eV above the latter, and no barrier between those two was calculated.", "eV": {"r²SCAN+rVV10": 0.71, "HSE06-D3(BJ)": 0.78, "rev-vdW-DF2": 0.7, "RPBE": 0.66}, "agreement": "The slab's 3 methods with dispersion span 0.08 eV, or 11% of r²SCAN+rVV10's value.", "zero_point_term_to_add_eV": {"r²SCAN+rVV10": -0.08}}, {"quantity": "saddle's energy from the gas", "definition": "The energy of the saddle less that of the reactants apart. It's negative where the saddle lies below the gas's level.", "eV": {"r²SCAN+rVV10": -0.37, "HSE06-D3(BJ)": -0.47, "rev-vdW-DF2": -0.19, "RPBE": 0.2}, "agreement": "The slab's 3 methods with dispersion agree on the sign, and span 0.28 eV, or 76% of r²SCAN+rVV10's value. RPBE, without dispersion, has the opposite sign to r²SCAN+rVV10.", "zero_point_term_to_add_eV": {"r²SCAN+rVV10": -0.01}}, {"quantity": "reverse barrier", "definition": "The energy of the saddle less that of the path's end.", "eV": {"r²SCAN+rVV10": 2.09, "HSE06-D3(BJ)": 2.05, "rev-vdW-DF2": 1.97, "RPBE": 1.97}, "agreement": "The slab's 3 methods with dispersion span 0.12 eV, or 6% of r²SCAN+rVV10's value.", "zero_point_term_to_add_eV": {"r²SCAN+rVV10": -0.08}}, {"quantity": "adsorption energy", "definition": "The energy of the adsorbed complex less that of the reactants apart. It's negative where the gas binds, before it reacts. Only places near the reacting sites were searched.", "eV": {"r²SCAN+rVV10": -1.08, "HSE06-D3(BJ)": -1.25, "rev-vdW-DF2": -0.89, "RPBE": -0.45}, "agreement": "The slab's 3 methods with dispersion agree on the sign, and span 0.36 eV, or 33% of r²SCAN+rVV10's value. RPBE, without dispersion, has the same sign as r²SCAN+rVV10.", "zero_point_term_to_add_eV": {"r²SCAN+rVV10": 0.07}}, {"quantity": "reaction energy", "definition": "The energy of the path's end less that of the reactants apart. It's negative where the step releases energy. The product is the minimum in which this path ends, and may not be the lowest.", "eV": {"r²SCAN+rVV10": -2.46, "HSE06-D3(BJ)": -2.52, "rev-vdW-DF2": -2.17, "RPBE": -1.77}, "agreement": "The slab's 3 methods with dispersion agree on the sign, and span 0.35 eV, or 14% of r²SCAN+rVV10's value. RPBE, without dispersion, has the same sign as r²SCAN+rVV10.", "zero_point_term_to_add_eV": {"r²SCAN+rVV10": 0.06}}], "rate_constants": {"about": "log₁₀ of rates in s⁻¹ over one saddle at one site, by harmonic transition-state theory. Each takes its method's energies, and r²SCAN+rVV10's quantum vibrations of the atoms that the zero-point terms cover, with those under 50 cm⁻¹ raised to that. The spread is that of the methods with dispersion. It isn't the whole error, since tunnelling, other paths, anharmonic motion and the other atoms' entropy are left out. None is given where a barrier is too low for the theory, or from a molecule that the method binds by under 3kT. They haven't been checked against measurements, and aren't rates of growth or etching.", "tables": [{"of": "From the gas over the saddle. It's for a free site and an ideal gas at 1 Torr, and holds while adsorbed molecules mostly desorb again. None is given where they would mostly fill the site.", "rates": [{"celsius": 400, "log10_per_second": {"r²SCAN+rVV10": null, "HSE06-D3(BJ)": null, "rev-vdW-DF2": 3.4, "RPBE": 0.5}}, {"celsius": 600, "log10_per_second": {"r²SCAN+rVV10": 4.2, "HSE06-D3(BJ)": null, "rev-vdW-DF2": 3.2, "RPBE": 0.9}}, {"celsius": 800, "log10_per_second": {"r²SCAN+rVV10": 4.0, "HSE06-D3(BJ)": 4.5, "rev-vdW-DF2": 3.2, "RPBE": 1.3}, "spread_in_decades": 1.3}, {"celsius": 1000, "log10_per_second": {"r²SCAN+rVV10": 3.8, "HSE06-D3(BJ)": 4.2, "rev-vdW-DF2": 3.1, "RPBE": 1.6}, "spread_in_decades": 1.1}]}, {"of": "From the adsorbed complex over the saddle. The molecule can desorb instead, so this doesn't rank gases by how readily they react. ", "rates": [{"celsius": 400, "log10_per_second": {"r²SCAN+rVV10": 7.6, "HSE06-D3(BJ)": 7.1, "rev-vdW-DF2": 7.7, "RPBE": 8.0}, "spread_in_decades": 0.6}, {"celsius": 600, "log10_per_second": {"r²SCAN+rVV10": 8.8, "HSE06-D3(BJ)": 8.4, "rev-vdW-DF2": 8.8, "RPBE": 9.1}, "spread_in_decades": 0.4}, {"celsius": 800, "log10_per_second": {"r²SCAN+rVV10": 9.5, "HSE06-D3(BJ)": 9.2, "rev-vdW-DF2": 9.5, "RPBE": 9.7}, "spread_in_decades": 0.3}, {"celsius": 1000, "log10_per_second": {"r²SCAN+rVV10": 10.0, "HSE06-D3(BJ)": 9.7, "rev-vdW-DF2": 10.0, "RPBE": 10.2}, "spread_in_decades": 0.3}]}, {"of": "Backwards from the path's end over the saddle.", "rates": [{"celsius": 400, "log10_per_second": {"r²SCAN+rVV10": -2.2, "HSE06-D3(BJ)": -1.9, "rev-vdW-DF2": -1.3, "RPBE": -1.3}, "spread_in_decades": 0.9}, {"celsius": 600, "log10_per_second": {"r²SCAN+rVV10": 1.3, "HSE06-D3(BJ)": 1.6, "rev-vdW-DF2": 2.0, "RPBE": 2.0}, "spread_in_decades": 0.7}, {"celsius": 800, "log10_per_second": {"r²SCAN+rVV10": 3.5, "HSE06-D3(BJ)": 3.7, "rev-vdW-DF2": 4.1, "RPBE": 4.1}, "spread_in_decades": 0.6}, {"celsius": 1000, "log10_per_second": {"r²SCAN+rVV10": 5.0, "HSE06-D3(BJ)": 5.2, "rev-vdW-DF2": 5.5, "RPBE": 5.5}, "spread_in_decades": 0.5}]}]}, "notes": ["Some of this surface's bare mixed dimers have Si up, as a row's tilts were started alternating. ", "HSE06-D3(BJ)'s values are less sure, since the program warned of the surface before the step, the saddle and the path's end (dispersion reference change)."], "states": {"about": "All of these are r²SCAN+rVV10's, unless a key names another method. An atom's number is its place in the cell, and a bonded neighbour is any atom within about 1.3 times the sum of the covalent radii, which at a saddle can be a mere contact. Energies count from the surface before the step, with any arriving gas far away. An imaginary wavenumber is from DFT's curvature along a direction that the optimiser's model gave, so its size is a lower limit. Stiff vibrations are the harmonic ones above 1300 cm⁻¹, of the atoms around the reacting bonds alone. Bader's charges are left out where their basins were doubtful, and on a slab with covalent bonds between like atoms, where their signs can mislead. Löwdin's are on another scale, and are too positive by the electrons that their orbitals miss, as their mean shows. A slab's gap and edges are those of the whole thin slab at its k-points, surface states and underside included, so they aren't the material's own. Those points omit Γ, so they can overstate even the slab's gap, and serve only to compare states. Where a molecule has no bound empty level, its LUMO is a state of its box. The dipole is the whole cell's, and is positive where its positive end is on top.", "in_order": [{"state": "the surface before the step", "is": "a minimum", "bonded_neighbours_Å": {"Si11": "Si12 2.33, Si27 2.39, Ge23 2.43", "Si12": "Si11 2.33, Ge24 2.37, Ge28 2.38"}, "loewdin_charges_e": {"Si11": -0.11, "Si12": 0.26, "mean of all atoms": 0.03}, "gap_eV": {"r²SCAN+rVV10": 0.61, "HSE06-D3(BJ)": 0.98}, "band_edges_from_the_vacuum_eV": {"r²SCAN+rVV10": {"highest_filled": -5.25, "lowest_empty": -4.64}, "HSE06-D3(BJ)": {"highest_filled": -5.38, "lowest_empty": -4.4}}, "dipole_e_Å": -0.26}, {"state": "the arriving gas", "is": "a molecule of AsH₃", "lengths_Å": {"As145–H146": 1.52}, "stiff_vibrations_per_cm": [2189, 2204, 2204], "bonded_neighbours_Å": {"As145": "H148 1.52, H147 1.52, H146 1.52", "H146": "As145 1.52"}, "loewdin_charges_e": {"As145": 0.09, "H146": 0.03, "mean of all atoms": 0.04}, "homo_lumo_gap_eV": {"r²SCAN+rVV10": 6.79, "HSE06-D3(BJ)": 6.85}}, {"state": "the adsorbed complex", "is": "a minimum off the path, the lowest that was found with the gas whole, which may lie at another site", "energy_eV": -1.08, "lengths_Å": {"As145–H146": 1.5, "As145–Si15": 2.41, "As145–Si27": 3.69}, "stiff_vibrations_per_cm": [2153, 2260, 2277], "bonded_neighbours_Å": {"Si15": "Si31 2.36, Si27 2.36, As145 2.41, Ge16 2.52", "Si27": "Si43 2.35, Si15 2.36, Si11 2.39, Ge42 2.44", "As145": "H146 1.50, H147 1.50, H148 1.51, Si15 2.41", "H146": "As145 1.50"}, "loewdin_charges_e": {"Si15": 0.1, "Si27": 0.06, "As145": 0.45, "H146": 0.07, "mean of all atoms": 0.03}, "gap_eV": {"r²SCAN+rVV10": 0.62, "HSE06-D3(BJ)": 0.98}, "dipole_e_Å": 0.24, "other_bonds_since_the_reactants": "Si15–As145 formed"}, {"state": "the path's start", "is": "a minimum", "energy_eV": -0.92, "lengths_Å": {"As145–Si12": 2.42, "H146–Si11": 4.28, "As145–H146": 1.5}}, {"state": "the saddle", "is": "a saddle", "energy_eV": -0.37, "lengths_Å": {"As145–Si12": 2.41, "H146–Si11": 2.15, "As145–H146": 1.63}, "angles_deg": {"H146–As145–Si12": 87, "As145–H146–Si11": 113}, "imaginary_wavenumber_per_cm": 834, "stiff_vibrations_per_cm": [1502, 2093, 2248], "bonded_neighbours_Å": {"Si11": "Si27 2.39, Si12 2.42, Ge23 2.43", "Si12": "Ge24 2.39, Ge28 2.39, As145 2.41, Si11 2.42", "As145": "H148 1.50, H147 1.52, H146 1.63, Si12 2.41", "H146": "As145 1.63"}, "loewdin_charges_e": {"Si11": -0.13, "Si12": 0.13, "As145": 0.3, "H146": 0.06, "mean of all atoms": 0.03}, "gap_eV": {"r²SCAN+rVV10": 0.61, "HSE06-D3(BJ)": 0.97}, "dipole_e_Å": 0.16}, {"state": "the path's end", "is": "a minimum", "energy_eV": -2.46, "lengths_Å": {"As145–Si12": 2.38, "H146–Si11": 1.49, "As145–H146": 3.84}, "stiff_vibrations_per_cm": [2130, 2153, 2162], "bonded_neighbours_Å": {"Si11": "H146 1.49, Si27 2.37, Si12 2.40, Ge23 2.41", "Si12": "As145 2.38, Si11 2.40, Ge28 2.40, Ge24 2.40", "As145": "H148 1.52, H147 1.52, Si12 2.38", "H146": "Si11 1.49"}, "loewdin_charges_e": {"Si11": 0.19, "Si12": 0.15, "As145": 0.03, "H146": -0.04, "mean of all atoms": 0.03}, "gap_eV": {"r²SCAN+rVV10": 0.65, "HSE06-D3(BJ)": 1.02}, "dipole_e_Å": -0.2}]}, "structures": {"about": "Positions in Å of the reacting groups and the atoms that hold them, with the vacuum along +z. The slab is periodic in its plane, so two bonded atoms may be printed a cell apart. The minima and saddles are r²SCAN+rVV10's.", "the path's start": "Si11 8.55 7.96 15.53; Si12 10.90 7.89 14.92; Ge23 7.98 6.08 14.07; Ge24 11.67 5.80 14.00; Si27 8.03 9.72 13.97; Ge28 11.67 9.90 13.87; As145 12.13 7.99 17.01; H146 11.90 9.14 17.93; H147 13.63 8.03 16.84; H148 11.97 6.83 17.95", "the saddle": "Si11 8.62 7.95 15.37; Si12 11.00 7.89 14.94; Ge23 7.96 6.03 14.05; Ge24 11.69 5.79 14.03; Si27 8.01 9.76 13.94; Ge28 11.69 9.92 13.89; As145 11.10 8.13 17.33; H146 9.49 8.42 17.28; H147 12.20 8.76 18.17; H148 11.08 6.74 17.91", "the path's end": "Si11 8.72 7.95 15.17; Si12 11.12 7.89 15.16; Ge23 7.97 5.97 14.02; Ge24 11.68 5.85 14.02; Si27 8.01 9.82 13.90; Ge28 11.67 9.86 13.90; As145 11.91 8.13 17.39; H146 8.16 8.00 16.56; H147 13.35 8.06 16.92; H148 11.87 6.62 17.62"}, "run_times": ["relaxations with the learned potential PET-MAD and D3(BJ) (144 atoms): 49 s on 8 vCPUs (AMD EPYC).", "r²SCAN+rVV10 relaxation in our DFT code, with the learned potential PET-MAD choosing the steps, 6 runs (144 to 148 atoms): 112 to 198 s each on 16 vCPUs (AMD EPYC, Intel Xeon).", "r²SCAN+rVV10 single point in our DFT code, with a search for lower electronic states, 9 runs (144 to 148 atoms): 243 to 441 s each on 16 vCPUs (AMD EPYC).", "search for the step's paths with the learned potential PET-MAD and D3(BJ), 2 runs (148 to 162 atoms): 3,547 to 4,213 s each on 16 vCPUs (AMD EPYC).", "r²SCAN+rVV10 relaxation of a molecule in our DFT code, with the learned potential PET-MAD choosing the steps (4 atoms): 14 s on 8 vCPUs (AMD EPYC).", "r²SCAN+rVV10 single point of a molecule in our DFT code, with a search for lower electronic states (4 atoms): 15 s on 8 vCPUs (AMD EPYC).", "r²SCAN+rVV10 search for saddles and their ends in our DFT code, with the learned potential PET-MAD choosing the steps (148 atoms): 1,599 s on 16 vCPUs (AMD EPYC).", "rev-vdW-DF2 single point of a molecule in our DFT code, with a search for lower electronic states (4 atoms): 11 s on 8 vCPUs (AMD EPYC).", "RPBE single point of a molecule in our DFT code, with a search for lower electronic states (4 atoms): 7 s on 8 vCPUs (AMD EPYC).", "HSE06-D3(BJ) single point of a molecule in our DFT code, with a search for lower electronic states (4 atoms): 12 s on 8 vCPUs (AMD EPYC).", "rev-vdW-DF2 single point in our DFT code, with a search for lower electronic states (144 atoms): 147 s on 16 vCPUs (AMD EPYC).", "RPBE single point in our DFT code, with a search for lower electronic states (144 atoms): 128 s on 16 vCPUs (AMD EPYC).", "HSE06-D3(BJ) single point in our DFT code, with a search for lower electronic states (144 atoms): 27 s on one H200.", "rev-vdW-DF2 single points on 3 structures in our DFT code, with a search for lower electronic states (148 atoms): 428 s on 16 vCPUs (AMD EPYC).", "RPBE single points on 3 structures in our DFT code, with a search for lower electronic states (148 atoms): 321 s on 16 vCPUs (AMD EPYC).", "HSE06-D3(BJ) single points on 3 structures in our DFT code, with a search for lower electronic states (148 atoms): 83 s on one H200.", "r²SCAN+rVV10 force constants by finite differences in our DFT code, 4 runs (144 to 148 atoms): 920 to 1,481 s each on 16 vCPUs (AMD EPYC).", "r²SCAN+rVV10 force constants by finite differences in our DFT code (4 atoms): 38 s on 8 vCPUs (AMD EPYC)."]}